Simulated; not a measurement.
{"formula": "Hf2(AsO4)2(SO4)", "space_group": "Cc", "property": "large polarons", "method": {"name": "r²SCAN, by Fröhlich's model and Feynman's solution of it, from the band masses, the Born charges and the vibrations at Γ", "program": "dft", "known_error": "In our tests on six simple semiconductors and halides, the electrons' coupling lay within 20% of the value that follows from measurements in five (listed by Devreese, arXiv:cond-mat/0004497) and was half of it in CuCl (whose measured phonon we took from memory), and holes, edges of d or f bands and compounds of Pb, Bi or Po weren't tested."}, "notes": ["Spin–orbit coupling is left out. Where an edge is made of the levels of Hf or As, other than s levels, it can change that carrier's mass severalfold, and the other values change with the mass.", "Masses are in electron masses, at the polar phonons' energy from each band edge, and α is the Fröhlich coupling. The model leaves out short-range forces, which can trap a carrier whatever its α.", "Here k is in the reciprocal vectors of the cell that is given.", "The remaining notes are on the crystal's structure and ground state.", "The gap in r²SCAN is typically 20 to 30% too narrow, by our tests."], "caution": "Some of these results are doubtful; see the notes after them.", "structure": {"cell": {"a": 15.705, "b": 9.029, "c": 9.437, "beta": 124.31}, "sites": [["Hf", "4a", 0, 0.2501, 0], ["Hf", "4a", 0.2172, 0.2498, 0.6451], ["As", "4a", 0.1126, 0.037, 0.8248], ["As", "4a", 0.4696, 0.1077, 0.8232], ["S", "4a", 0.248, 0.3883, 0.3173], ["O", "4a", 0.039, 0.0668, 0.1501], ["O", "4a", 0.0359, 0.1429, 0.8518], ["O", "4a", 0.0721, 0.3274, 0.5059], ["O", "4a", 0.1608, 0.3192, 0.1597], ["O", "4a", 0.1929, 0.1435, 0.8051], ["O", "4a", 0.1862, 0.072, 0.4962], ["O", "4a", 0.2365, 0.3737, 0.4604], ["O", "4a", 0.2557, 0.4541, 0.7874], ["O", "4a", 0.3435, 0.3135, 0.3593], ["O", "4a", 0.369, 0.2072, 0.7838], ["O", "4a", 0.4558, 0.0724, 0.3436], ["O", "4a", 0.4836, 0.1273, 0.6616]], "relaxed_in": "r²SCAN", "starting_structure": "a guess, made by putting other elements into another crystal's structure, and relaxing or resizing it with learned potentials"}, "values": {"electron_frohlich_coupling": null, "electron_polaron_binding_meV": null, "electron_polaron_mass_m_e": null, "hole_frohlich_coupling": null, "hole_polaron_binding_meV": null, "hole_polaron_mass_m_e": null, "mean_longitudinal_polar_phonon_meV": null}, "ground_state": {"method": "r²SCAN", "program": "dft", "energy_above_hull_meV_per_atom": 0, "magnetic_order": "none"}, "notes_on_the_results": {"notes": ["A vibration at Γ is too near zero to tell whether the crystal would distort. It lies at 21i cm⁻¹, and its kinetic energy is 87% O.", "ε∞ is 2.78. What follows is for the undistorted crystal, and leaves out any vibration that stays imaginary with the long wave's own field. By the others, 1/ε∞ − 1/ε₀, as a mean over directions, is 0.238. The longitudinal polar modes that screen most lie between 32 and 147 meV. One mean stands for them only roughly. Of all this, only ε∞ counts as a value.", "Electrons, at Γ: the conductivity mass is 0.98, and α uses ⟨√m⟩² = 1.0. Summed over the polar modes, α is 3.61, and with a mean phonon of 66 meV the length √(ħ/2mω) is 7.6 Å. The polaron is bound by 249 meV, and its mass is 2.2. Another valley at the zone-boundary point k = (1, 0, 0), 0.07 eV further from the gap, is left out. None of these numbers for the electrons counts as a value, since the crystal may distort.", "Holes, at Γ: the conductivity mass is 5.0, and α uses ⟨√m⟩² = 7.5. Summed over the polar modes, α is 9.92, and with a mean phonon of 66 meV the length √(ħ/2mω) is 2.8 Å. The polaron is bound by 874 meV, and its mass is 4400. With the band's anisotropy, the coupling is taken to add to the polaron's mass as α = 15.31 would in a round band. By direction and band, the masses run from about 1.8 to 41 or more, so one mass stands for them only roughly. The polaron's binding and mass are unsure, since so strongly coupled a carrier may well trap itself and hop, which a large polaron's model doesn't describe. None of these numbers for the holes counts as a value, since the crystal may distort."]}, "run_times": {"this_property": ["r²SCAN DFPT Γ-point phonons, permittivity and Born charges with their ground state (34 atoms, 16 k-points, further k-points of its own for the field's response): 3.6 min on 16 vCPUs (Intel Xeon).", "r²SCAN single point with band energies, 5 runs (34 atoms, 16 k-points): from 19 s (bands at 10 k-points) to 2.7 min (bands at 105 k-points) on 16 vCPUs (Intel Xeon), summing to 4.7 min.", "Together these used 2.2 vCPU-hours."]}}